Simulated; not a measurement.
{"formula": "Rb2MnMoN4", "space_group": "C2", "property": "plasma frequency and Fermi velocity", "method": {"name": "r²SCAN", "program": "The DFT code and BoltzTraP2 26.3.1", "known_error": "In our tests on 28 metals, its plasma frequencies missed the measured ones by 13% in the median and were mostly too high, most of all in the magnets Fe and FeSn, at 1.7 and 2.6 times the measured."}, "notes": ["BoltzTraP2 interpolated the bands from 534 irreducible k-points. The sums over the Fermi surface are at 300 K, without spin–orbit coupling. The plasma frequency is Drude's, unscreened. All electrons are taken to have one mean free path λ, which isn't calculated. Correlations that make electrons heavier are left out.", "These are the figures of the magnetic order that is given, and can change much with that order.", "The remaining notes are on the crystal's structure and ground state.", "r²SCAN can give a metal moments that are too large, or that the real one lacks, and can choose the wrong order."], "caution": "Some of these results are doubtful; see the notes after them.", "values": {"plasma_frequency_eV": 1.01, "rms_fermi_velocity_1e5_m_per_s": 2.42, "resistivity_times_mean_free_path_1e-16_ohm_m2": 126, "lowest_plasma_frequency_eV": 0.69, "highest_plasma_frequency_eV": 1.17, "resistivity_times_mean_free_path_along_best_axis_1e-16_ohm_m2": 96.1, "resistivity_times_mean_free_path_along_worst_axis_1e-16_ohm_m2": 219, "spin_polarisation_of_current_percent": 82}, "structure": {"cell": {"a": 8.397, "b": 8.383, "c": 8.064, "beta": 90.46}, "sites": [["Rb", "2a", 0, 0, 0], ["Rb", "2b", 0, 0.4444, 0.5], ["Rb", "4c", 0.2253, 0.7261, 0.2608], ["Mn", "2a", 0, 0.4518, 0], ["Mn", "2b", 0, 0.9976, 0.5], ["Mo", "4c", 0.2291, 0.7248, 0.7555], ["N", "4c", 0.0878, 0.5795, 0.8388], ["N", "4c", 0.1155, 0.8796, 0.6322], ["N", "4c", 0.1243, 0.1186, 0.381], ["N", "4c", 0.1667, 0.3211, 0.0726]], "relaxed_in": "r²SCAN", "starting_structure": "a calculated one from the Open Quantum Materials Database"}, "ground_state": {"method": "r²SCAN", "program": "dft", "energy_above_hull_meV_per_atom": 57, "magnetic_order": "ferrimagnetic", "kind_of_order_is_decided_in_this_method": false}, "notes_on_the_results": {"notes": ["The plasma frequency is 1.17 eV at 4° from the normal to the bc plane, 1.10 along b and 0.69 at 4° from c, with a root mean square of 1.01.", "The resistivity times λ is 96.1 × 10⁻¹⁶ Ω m² at 6° from the normal to the bc plane, 115 along b and 219 at 6° from c, with a harmonic mean of 126.", "The mean plasma frequency is 0.96 eV for the majority spin and 0.30 eV for the minority spin, which add in squares. In these sums the two spins have 0.10 and 0.01 states per eV and atom, with root-mean-square velocities of 2.45 and 2.17 × 10⁵ m/s. With one relaxation time, the current's spin polarisation is 82%, in favour of the majority spin.", "In this method it has few carriers, whose number rests on a slight overlap of the bands, so these figures are only rough.", "The remaining notes are on the crystal's structure and ground state.", "The crystal's relaxation began in space group I-4 with 8 atoms in the primitive cell, and didn't keep that symmetry.", "The magnetic order is undecided, since the states that were compared may fill their orbitals differently.", "Without a U, r²SCAN may turn an insulating nitride with moments into a metal: in our tests HSE06 opened a gap of over 0.3 eV in 12 of 40 such metals."]}, "run_times": {"this_property": ["r²SCAN single point with band energies, 5 runs (16 atoms, 300 k-points, spin-polarised): from 76 s (bands at 78 k-points) to 3.2 min (bands at 320 k-points) on 16 vCPUs (Intel Xeon), summing to 11 min.", "BoltzTraP2, band interpolation and Boltzmann transport, 3 runs (16 atoms, 9 bands): from 3 s (78 irreducible k-points) to 3 s (534 irreducible k-points) on 4 vCPUs (Intel Xeon), summing to 9 s.", "Together these used 2.9 vCPU-hours."]}}